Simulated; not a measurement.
{"material": "amorphous Hf₆₄Al₃₆ oxide", "family": "amorphous high-κ oxides", "design": {"base": "Al", "second": "Hf", "second_percent": 64, "third": null, "third_percent": 0, "fourth": null, "fourth_percent": 0, "nitrogen": 0}, "nominal_atomic_percent": {"Al": 12.77, "Hf": 22.7, "O": 64.54}, "method": "One cell of this glass, which learned potentials quenched from the melt and DFT then relaxed. One cell's values scatter about the glass's. Springs kept the hot anions from pairing. So fast a quench leaves more disorder than a real glass has, and the composition may really crystallise or unmix. VASP then calculated the cells in r²SCAN+rVV10 at one k-point, without spin. A cell counts as relaxed if no force is over 0.15 eV/Å. A learned potential proposes how the ions follow a strain or a field, and directions in which it slides are pinned. That can leave one cell's modulus a fifth too high. The moduli are Voigt's averages, an upper bound. Neighbours are counted within 1.32 times the cation's usual distance to its three nearest anions, and their means are over the cations. The mean bond length averages each kind of bond's median. The formation energy is from the elements' crystals and molecules, whose runs had their own cutoff and k-meshes, with no correction. The electrons' responses are plain r²SCAN's. The spectrum is of independent electrons on a finer mesh, with the empty bands raised by HSE06's shift. Tauc's line is fitted where α is 30,000 to 200,000 per cm, and no gap is given where it ends well below the cells' lowest transitions. The index is at 633 nm, from ε∞ in a finite field, with that spectrum's dispersion.", "check_against_measurements": {"summary": "Against measurements on dense films and bulk glasses of oxides and oxynitrides, this method's mean error, and its root-mean-square error in a change, were: density 1% low and 5% (45 cases); Young's modulus 18% low and 21% (29 cases); index 1% high and 3% (34 cases); dielectric constant κ 3% low and 37% (76 cases); Tauc gap 13% low and 23% (31 cases, and 1 with no value). Over amorphous materials of all sorts, they were 1% high and 2% for 50 bond lengths, and 1% high and 13% for 53 coordination numbers. No formation energy or thermal conductivity was compared.", "properties": {"density": {"bar": "met", "least_change_taken_as_resolved": "12%"}, "Young's modulus": {"bar": "missed, with an error in a change of 21% (23% among films), against a bar of 11% and 64% for predicting no change", "least_change_taken_as_resolved": "26%"}, "refractive index": {"bar": "missed, with an error in a change of 4.1% among films, against a bar of 3.5% and 19% for predicting no change", "least_change_taken_as_resolved": "7%"}, "dielectric constant κ": {"bar": "missed, with an error in a change of 37% (45% among films), against a bar of 15% and 90% for predicting no change", "least_change_taken_as_resolved": "57%"}, "Tauc gap": {"bar": "missed, with an error in a change of 23%, against a bar of 9% and 39% for predicting no change", "least_change_taken_as_resolved": "26%"}, "mean bond length": {"bar": "missed, with an error in a change of 2.7% among films, against a bar of 2% and 22% for predicting no change", "least_change_taken_as_resolved": "4%"}, "mean coordination number": {"bar": "missed, with an error in a change of 13% (15% among films), against a bar of 10% and 69% for predicting no change", "least_change_taken_as_resolved": "17%"}}}, "atoms_in_the_cell": {"Al": 14, "Hf": 23, "O": 67}, "density_g_per_cm3": 7.592, "youngs_modulus_gpa": 136.882, "mean_coordination": 5.676, "mean_bond_length_angstrom": 2.015, "formation_energy_ev_per_atom": -3.532, "static_dielectric_constant": 18.213, "refractive_index": 1.97, "tauc_gap_ev": 5.617, "bulk_modulus_gpa": 110.889, "shear_modulus_gpa": 52.88, "electronic_dielectric_constant": 3.782, "hse06_gap_between_levels_at_gamma_ev": 5.656, "failures": [], "structure_from_the_learned_potential": {"cubic_cell_side_angstrom": 10.699, "positions_angstrom": {"Al": [[0.877, 7.287, 0.488], [10.617, 3.83, 9.328], [8.647, 10.18, 1.708], [4.573, 6.867, 7.583], [3.374, 2.712, 0.848], [10.647, 6.374, 8.28], [5.423, 2.987, 5.072], [9.675, 8.701, 9.714], [8.366, 3.47, 4.139], [6.366, 9.153, 8.868], [6.693, 0.989, 3.517], [1.877, 1.347, 8.683], [6.474, 8.898, 3.875], [5.934, 3.06, 9.727]], "Hf": [[3.082, 5.456, 10.428], [2.712, 7.29, 5.379], [0.055, 9.871, 6.791], [6.251, 5.96, 4.864], [0.947, 8.766, 3.179], [7.926, 4.0, 7.276], [0.799, 3.889, 1.807], [8.471, 7.232, 1.969], [4.028, 7.926, 2.242], [10.289, 5.739, 4.92], [4.681, 0.03, 10.683], [5.892, 5.038, 1.799], [2.806, 4.149, 7.478], [2.384, 8.993, 8.944], [2.938, 4.412, 4.085], [3.571, 0.327, 3.75], [0.866, 0.294, 0.796], [8.161, 0.719, 9.279], [0.254, 1.142, 4.144], [7.949, 0.612, 6.126], [4.686, 0.778, 7.336], [7.939, 7.701, 6.942], [8.593, 2.551, 1.253]], "O": [[10.0, 2.668, 2.876], [8.799, 8.831, 0.582], [2.915, 3.916, 2.092], [6.668, 10.252, 10.267], [7.513, 0.837, 1.994], [1.287, 5.496, 0.702], [6.731, 7.908, 5.303], [7.302, 5.84, 6.619], [3.941, 5.475, 8.474], [8.857, 9.396, 6.189], [3.075, 2.14, 7.668], [9.446, 3.993, 5.466], [9.722, 10.313, 8.683], [3.181, 7.933, 7.293], [3.236, 6.317, 3.682], [0.852, 10.028, 4.889], [1.151, 4.988, 8.532], [3.907, 3.63, 5.75], [7.915, 8.949, 2.863], [7.431, 5.907, 0.96], [8.048, 1.765, 4.41], [4.589, 6.333, 5.906], [6.342, 4.038, 8.392], [10.02, 3.713, 0.343], [2.063, 1.934, 4.132], [1.974, 10.49, 2.408], [0.872, 4.732, 3.632], [2.476, 0.315, 10.07], [1.715, 10.564, 7.715], [10.45, 7.396, 2.048], [9.476, 0.768, 0.41], [0.778, 7.44, 4.74], [1.96, 5.293, 5.929], [2.877, 3.499, 9.986], [5.146, 1.777, 3.784], [5.975, 7.042, 3.03], [6.818, 10.501, 7.732], [0.459, 2.249, 8.932], [2.309, 7.227, 9.889], [4.386, 6.207, 1.046], [7.523, 3.688, 2.532], [2.99, 8.794, 4.024], [1.517, 2.147, 1.074], [4.2, 8.906, 0.496], [8.308, 1.972, 7.719], [5.112, 4.517, 3.677], [4.12, 1.238, 1.44], [8.641, 6.092, 3.817], [10.052, 1.019, 5.932], [7.513, 2.432, 10.291], [0.687, 9.163, 10.506], [0.632, 8.197, 7.909], [4.454, 9.818, 8.702], [10.242, 6.978, 9.912], [2.085, 7.872, 1.76], [5.983, 7.69, 8.022], [6.026, 1.856, 6.349], [5.082, 9.651, 2.978], [8.12, 8.367, 8.815], [3.876, 0.117, 5.67], [9.372, 4.708, 8.447], [10.254, 10.404, 2.582], [6.755, 10.423, 4.725], [9.752, 6.639, 6.721], [5.089, 1.592, 9.311], [6.931, 3.956, 5.198], [5.149, 3.688, 0.494]]}}, "structure_relaxed_by_dft": {"cubic_cell_side_angstrom": 10.671, "positions_angstrom": {"Al": [[0.868, 7.234, 0.499], [10.584, 3.802, 9.309], [8.624, 10.168, 1.7], [4.579, 6.816, 7.557], [3.333, 2.696, 0.841], [10.637, 6.37, 8.267], [5.411, 2.973, 5.075], [9.677, 8.678, 9.676], [8.374, 3.455, 4.104], [6.353, 9.121, 8.856], [6.668, 0.987, 3.51], [1.889, 1.355, 8.682], [6.444, 8.862, 3.834], [5.891, 3.055, 9.677]], "Hf": [[3.082, 5.403, 10.413], [2.725, 7.308, 5.384], [0.105, 9.834, 6.798], [6.271, 5.938, 4.833], [0.933, 8.751, 3.174], [7.913, 3.97, 7.241], [0.785, 3.88, 1.827], [8.431, 7.225, 1.936], [3.988, 7.922, 2.204], [10.267, 5.737, 4.908], [4.687, 0.036, 0.026], [5.866, 5.034, 1.778], [2.791, 4.133, 7.456], [2.454, 8.957, 9.014], [2.96, 4.449, 4.07], [3.525, 0.349, 3.718], [0.86, 0.301, 0.78], [8.155, 0.709, 9.258], [0.194, 1.168, 4.169], [7.936, 0.579, 6.111], [4.664, 0.752, 7.316], [7.917, 7.679, 6.923], [8.545, 2.558, 1.24]], "O": [[9.927, 2.72, 2.897], [8.801, 8.824, 0.575], [2.917, 3.945, 2.062], [6.653, 10.203, 10.271], [7.482, 0.843, 1.985], [1.266, 5.453, 0.694], [6.72, 7.89, 5.279], [7.292, 5.813, 6.591], [3.93, 5.443, 8.458], [8.868, 9.36, 6.18], [3.062, 2.119, 7.616], [9.45, 3.975, 5.45], [9.737, 10.292, 8.67], [3.19, 7.904, 7.313], [3.258, 6.349, 3.665], [0.874, 10.045, 4.868], [1.136, 4.954, 8.489], [3.904, 3.636, 5.735], [7.905, 8.939, 2.85], [7.411, 5.88, 0.928], [8.059, 1.738, 4.396], [4.592, 6.323, 5.875], [6.297, 4.002, 8.322], [9.987, 3.698, 0.352], [2.024, 1.933, 4.085], [1.989, 10.423, 2.351], [0.889, 4.754, 3.631], [2.497, 0.356, 10.074], [1.757, 10.511, 7.75], [10.406, 7.367, 2.066], [9.442, 0.783, 0.421], [0.778, 7.453, 4.759], [1.978, 5.312, 5.907], [2.83, 3.446, 9.927], [5.129, 1.776, 3.785], [5.981, 7.048, 3.0], [6.808, 10.466, 7.722], [0.433, 2.2, 8.946], [2.279, 7.146, 9.858], [4.381, 6.234, 1.027], [7.46, 3.675, 2.522], [2.994, 8.798, 4.001], [1.512, 2.146, 1.109], [3.992, 8.897, 0.393], [8.288, 1.949, 7.693], [5.11, 4.524, 3.662], [4.12, 1.265, 1.468], [8.597, 6.055, 3.8], [10.04, 1.015, 5.977], [7.462, 2.425, 10.255], [0.718, 9.129, 10.496], [0.63, 8.159, 7.912], [4.48, 9.784, 8.693], [10.208, 6.948, 9.904], [2.053, 7.807, 1.777], [5.981, 7.654, 8.006], [6.009, 1.825, 6.333], [5.076, 9.637, 2.876], [8.113, 8.37, 8.79], [3.858, 0.119, 5.639], [9.33, 4.671, 8.441], [10.227, 10.415, 2.589], [6.718, 10.381, 4.705], [9.731, 6.604, 6.71], [5.046, 1.573, 9.309], [6.933, 3.919, 5.177], [5.086, 3.73, 0.443]]}}, "run_times": ["melt and quench on the learned potential PET-MAD-S 1.6, 6 runs (96 to 104 atoms): 3,373 to 3,731 s each on 4 vCPUs (Intel Xeon).", "r²SCAN+rVV10 relaxation in VASP, 6 runs (96 to 104 atoms): 254 to 562 s each on 16 vCPUs (AMD EPYC, Intel Xeon).", "r²SCAN response to a field in VASP, 4 runs (96 to 104 atoms): 673 to 1,293 s each on 16 vCPUs (AMD EPYC, Intel Xeon).", "r²SCAN+rVV10 force constants in VASP, 4 runs (96 to 104 atoms): 468 to 662 s each on 16 vCPUs (AMD EPYC).", "r²SCAN+rVV10 elastic constants in VASP, 6 runs (96 to 104 atoms): 765 to 1,369 s each on 16 vCPUs (AMD EPYC, Intel Xeon).", "HSE06 levels in VASP, 4 runs (96 to 104 atoms): 140 to 217 s each on 16 vCPUs (AMD EPYC, Intel Xeon).", "r²SCAN optical spectrum in VASP, 4 runs (96 to 104 atoms): 490 to 588 s each on 16 vCPUs (AMD EPYC, Intel Xeon)."]}